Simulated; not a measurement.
{"formula": "BaPd2S4", "space_group": "P2_1/m", "property": "electronic permittivity and Born charges", "method": {"name": "HSE06 perturbation theory, with the ions held, on the structure from r²SCAN", "program": "dft", "known_error": "In our tests of HSE06 on 19 crystals without moments, the electronic permittivity was typically 2% from the measured one, and at worst 35% too low."}, "notes": ["The indices and the reflectance, at normal incidence, hold well below the gap and above the vibrations, and the polarisability is by Clausius and Mossotti's relation. A single permittivity is a mean over directions, and the single index and the reflectance follow from the mean electronic permittivity. The principal indices are listed lowest first, and the birefringence is their spread.", "Tensors have x along a and y in the plane of a and b, and a Born tensor is that of the atom at its site's listed position, with a row for each direction of the field. An element's sites are numbered in the structure's order.", "The structure's stability wasn't tested in HSE06."], "caution": "Some of these results are doubtful; see the notes after them.", "structure": {"cell": {"a": 6.753, "b": 6.82, "c": 7.269, "beta": 110.05}, "sites": [["Ba", "2e", 0.285, 0.25, 0.4945], ["Pd", "2a", 0, 0, 0], ["Pd", "2e", 0.517, 0.25, 0.0109], ["S", "2e", 0.0263, 0.25, 0.7876], ["S", "2e", 0.7964, 0.25, 0.5094], ["S", "4f", 0.3675, 0.0046, 0.1443]], "relaxed_in": "r²SCAN", "starting_structure": "a calculated one from the Materials Project"}, "values": {"electronic_permittivity": 7.67, "refractive_index": 2.77, "principal_refractive_indices": [2.564, 2.848, 2.885], "birefringence": 0.322, "reflectance_below_the_gap": 0.22, "electronic_polarisability_Å3_per_formula_unit": 25.9, "electronic_permittivity_tensor": [[8.31, 0, 0.19], [0, 8.11, 0], [0.19, 0, 6.59]], "born_charges_e": [{"site": "Ba", "mean": 3.03, "tensor": [[2.85, 0, -0.24], [0, 2.73, 0], [-0.21, 0, 3.51]]}, {"site": "Pd1", "mean": -0.07, "tensor": [[0.51, 0, -0.04], [0.12, -0.31, -0.48], [0.18, -0.69, -0.41]]}, {"site": "Pd2", "mean": 0.63, "tensor": [[0.19, 0, -0.62], [0, 1.91, 0], [-0.63, 0, -0.19]]}, {"site": "S1", "mean": 0.12, "tensor": [[0.85, 0, 0.99], [0, -0.66, 0], [1.33, 0, 0.17]]}, {"site": "S2", "mean": -1.62, "tensor": [[-1.81, 0, -0.05], [0, -1.51, 0], [-0.37, 0, -1.52]]}, {"site": "S3", "mean": -1.05, "tensor": [[-1.29, 0.31, -0.02], [0.36, -1.08, -0.41], [-0.15, -0.23, -0.78]]}]}, "ground_state": {"method": "r²SCAN", "program": "dft", "energy_above_hull_meV_per_atom": 0, "magnetic_order": "none"}, "notes_on_the_results": {"notes": ["Where the gap without exact exchange is narrow or closed, as it is here, HSE06's electronic permittivity can be far off.", "The remaining notes are on the crystal's structure and ground state.", "At its size, the gap in r²SCAN is typically 20 to 40% too narrow, by our tests, and can be under half the real one."]}, "run_times": {"this_property": ["HSE06 single point (14 atoms, 24 k-points): 17 s on 16 vCPUs (AMD EPYC).", "HSE06 DFPT permittivity and Born charges with their ground state (14 atoms, 24 k-points, 6×6×6 k-mesh for the field's response in a reduced basis, 2×2×2 k-mesh for the exact exchange in that response): 55 min on 32 vCPUs (AMD EPYC).", "Together these used 30 vCPU-hours."]}}